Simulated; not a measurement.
{"series": "the step X–H → bare X + H in a nearby bond (X is the site's own atom), at the dangling bonds in a stack of SiO₂ on Ge(001)", "what_changes": "the site", "about": "These values are gathered from the members' own records, and the series may have further members that aren't given here. A pair of members is compared in the methods that have both. The methods disagree on it if two put it in opposite orders, each by more than any stated margin, and it's otherwise too close to tell if one is within that margin. Signs are counted likewise. A percentage is null where the mean size is within the margin. Agreement between methods doesn't show that they're right.", "quantities": [{"quantity": "the barrier from the start, in eV", "methods_and_checks": ["Plane-wave PAW DFT, with waves that fade out about a cutoff of 510 eV and end at 561, the one k-point (¼, ¼, ¼) and 0.01 eV of Gaussian smearing. A learned potential proposed each route, and r²SCAN and HSE06 each relaxed its ends and its elastic band, unless a member's note says otherwise. The other hybrids are single points on HSE06's path, and the other functionals on r²SCAN's. Each member has its own lowest route, so the partner atoms can differ, as well as what the series changes. A route has a start and an end. Each is this route's own local minimum, with the reactants or the products side by side, and their lowest form can lie well under it. Against 10 measured activation energies of H₂'s reaction with dangling bonds and of the H's loss, with zero-point terms, HSE06 was 0.35 eV off on average (16% of their size). That missed our marks, but beat predicting no change between like cases. The others' mean misses were: HISS 0.36 eV (17%), r²SCAN 0.39 eV (18%). At the Si and Ge of a channel, its barriers counted from H₂ in the gas were on average 0.33 eV too low (21%), and its energies to free an H atom 0.48 eV too high (18%). Some of the measured barriers count from H₂ dissolved in the oxide, which could move that first error by 0.1 eV (6%) either way. Those are all in Si, SiGe, SiC or SiO₂, and no other material's, passivant's or step's energy was checked."], "members": [{"member": "a dangling bond on Ge, backed by three Ge, at H99, 1.1 Å into the Ge from interface 2, Ge(001) under SiO₂", "note": "In r²SCAN another route's end, with the products placed otherwise, lies 0.16 eV under this one's, so the barrier from there is that much higher.", "HSE06": 1.98, "HISS": 2.29, "r²SCAN": 1.9, "RPBE": 1.57}, {"member": "a dangling bond on Ge, backed by two Ge and one O, at H98, 0.6 Å into the Ge from interface 1, Ge(001) under SiO₂", "HSE06": 1.94, "HISS": 2.21, "r²SCAN": 1.84, "RPBE": 1.58}, {"member": "a dangling bond on Si, backed by two O and one Ge, at H101, 1.1 Å into the amorphous SiO₂ from interface 2, Ge(001) under SiO₂"}]}, {"quantity": "the reverse barrier, in eV", "methods_and_checks": ["Plane-wave PAW DFT, with waves that fade out about a cutoff of 510 eV and end at 561, the one k-point (¼, ¼, ¼) and 0.01 eV of Gaussian smearing. A learned potential proposed each route, and r²SCAN and HSE06 each relaxed its ends and its elastic band, unless a member's note says otherwise. The other hybrids are single points on HSE06's path, and the other functionals on r²SCAN's. Each member has its own lowest route, so the partner atoms can differ, as well as what the series changes. A route has a start and an end. Each is this route's own local minimum, with the reactants or the products side by side, and their lowest form can lie well under it. Against 10 measured activation energies of H₂'s reaction with dangling bonds and of the H's loss, with zero-point terms, HSE06 was 0.35 eV off on average (16% of their size). That missed our marks, but beat predicting no change between like cases. The others' mean misses were: HISS 0.36 eV (17%), r²SCAN 0.39 eV (18%). At the Si and Ge of a channel, its barriers counted from H₂ in the gas were on average 0.33 eV too low (21%), and its energies to free an H atom 0.48 eV too high (18%). Some of the measured barriers count from H₂ dissolved in the oxide, which could move that first error by 0.1 eV (6%) either way. Those are all in Si, SiGe, SiC or SiO₂, and no other material's, passivant's or step's energy was checked."], "members": [{"member": "a dangling bond on Ge, backed by three Ge, at H99, 1.1 Å into the Ge from interface 2, Ge(001) under SiO₂", "note": "In r²SCAN another route's end, with the products placed otherwise, lies 0.16 eV under this one's, so the barrier from there is that much higher.", "HSE06": 0.59, "HISS": 0.7, "r²SCAN": 0.58, "RPBE": 0.44}, {"member": "a dangling bond on Ge, backed by two Ge and one O, at H98, 0.6 Å into the Ge from interface 1, Ge(001) under SiO₂", "HSE06": 0.63, "HISS": 0.68, "r²SCAN": 0.6, "RPBE": 0.61}, {"member": "a dangling bond on Si, backed by two O and one Ge, at H101, 1.1 Å into the amorphous SiO₂ from interface 2, Ge(001) under SiO₂", "HSE06": 0.96, "HISS": 1.07, "r²SCAN": 0.94, "RPBE": 0.91}], "agreement": {"margin": 0.05, "all methods": {"on_each_member's_sign": {"agree": 3, "disagree": 0}, "on_each_pair's_order": {"agree": 2, "disagree": 0, "too_close_to_tell": 1}}, "HISS against HSE06": {"on_each_member's_sign": {"agree": 3, "disagree": 0}, "on_each_pair's_order": {"agree": 2, "disagree": 0, "too_close_to_tell": 1}, "mean_difference": 0.09, "mean_absolute_difference_as_percent_of_the_mean_size": 12.4, "mean_absolute_difference_in_changes_between_members_as_percent_of_their_mean_size": 16.2}, "r²SCAN against HSE06": {"on_each_member's_sign": {"agree": 3, "disagree": 0}, "on_each_pair's_order": {"agree": 2, "disagree": 0, "too_close_to_tell": 1}, "mean_difference": -0.02, "mean_absolute_difference_as_percent_of_the_mean_size": 2.8, "mean_absolute_difference_in_changes_between_members_as_percent_of_their_mean_size": 5.4}, "RPBE against HSE06": {"on_each_member's_sign": {"agree": 3, "disagree": 0}, "on_each_pair's_order": {"agree": 2, "disagree": 0, "too_close_to_tell": 1}, "mean_difference": -0.0733, "mean_absolute_difference_as_percent_of_the_mean_size": 10.1, "mean_absolute_difference_in_changes_between_members_as_percent_of_their_mean_size": 35.1}}}, {"quantity": "the reaction energy, in eV", "methods_and_checks": ["Plane-wave PAW DFT, with waves that fade out about a cutoff of 510 eV and end at 561, the one k-point (¼, ¼, ¼) and 0.01 eV of Gaussian smearing. A learned potential proposed each route, and r²SCAN and HSE06 each relaxed its ends and its elastic band, unless a member's note says otherwise. The other hybrids are single points on HSE06's path, and the other functionals on r²SCAN's. Each member has its own lowest route, so the partner atoms can differ, as well as what the series changes. A route has a start and an end. Each is this route's own local minimum, with the reactants or the products side by side, and their lowest form can lie well under it. Against 10 measured activation energies of H₂'s reaction with dangling bonds and of the H's loss, with zero-point terms, HSE06 was 0.35 eV off on average (16% of their size). That missed our marks, but beat predicting no change between like cases. The others' mean misses were: HISS 0.36 eV (17%), r²SCAN 0.39 eV (18%). At the Si and Ge of a channel, its barriers counted from H₂ in the gas were on average 0.33 eV too low (21%), and its energies to free an H atom 0.48 eV too high (18%). Some of the measured barriers count from H₂ dissolved in the oxide, which could move that first error by 0.1 eV (6%) either way. Those are all in Si, SiGe, SiC or SiO₂, and no other material's, passivant's or step's energy was checked."], "members": [{"member": "a dangling bond on Ge, backed by three Ge, at H99, 1.1 Å into the Ge from interface 2, Ge(001) under SiO₂", "note": "In r²SCAN another route's end, with the products placed otherwise, lies 0.16 eV under this one's, so the barrier from there is that much higher.", "HSE06": 1.39, "HISS": 1.6, "r²SCAN": 1.33, "RPBE": 1.13}, {"member": "a dangling bond on Ge, backed by two Ge and one O, at H98, 0.6 Å into the Ge from interface 1, Ge(001) under SiO₂", "HSE06": 1.31, "HISS": 1.53, "r²SCAN": 1.24, "RPBE": 0.97}, {"member": "a dangling bond on Si, backed by two O and one Ge, at H101, 1.1 Å into the amorphous SiO₂ from interface 2, Ge(001) under SiO₂", "HSE06": 2.51, "HISS": 2.76, "r²SCAN": 2.38, "RPBE": 2.18}], "agreement": {"margin": 0.05, "all methods": {"on_each_member's_sign": {"agree": 3, "disagree": 0}, "on_each_pair's_order": {"agree": 3, "disagree": 0}}, "HISS against HSE06": {"on_each_member's_sign": {"agree": 3, "disagree": 0}, "on_each_pair's_order": {"agree": 3, "disagree": 0}, "mean_difference": 0.227, "mean_absolute_difference_as_percent_of_the_mean_size": 13.1, "mean_absolute_difference_in_changes_between_members_as_percent_of_their_mean_size": 3.3}, "r²SCAN against HSE06": {"on_each_member's_sign": {"agree": 3, "disagree": 0}, "on_each_pair's_order": {"agree": 3, "disagree": 0}, "mean_difference": -0.0867, "mean_absolute_difference_as_percent_of_the_mean_size": 5.0, "mean_absolute_difference_in_changes_between_members_as_percent_of_their_mean_size": 5.8}, "RPBE against HSE06": {"on_each_member's_sign": {"agree": 3, "disagree": 0}, "on_each_pair's_order": {"agree": 3, "disagree": 0}, "mean_difference": -0.31, "mean_absolute_difference_as_percent_of_the_mean_size": 17.9, "mean_absolute_difference_in_changes_between_members_as_percent_of_their_mean_size": 6.7}}}, {"quantity": "the top's height over the separated reactants, with the site neutral, any molecule in the gas and any carrier at the band edge of Ge, in eV", "methods_and_checks": ["Plane-wave PAW DFT, with waves that fade out about a cutoff of 510 eV and end at 561, the one k-point (¼, ¼, ¼) and 0.01 eV of Gaussian smearing. A learned potential proposed each route, and r²SCAN and HSE06 each relaxed its ends and its elastic band, unless a member's note says otherwise. The other hybrids are single points on HSE06's path, and the other functionals on r²SCAN's. Each member has its own lowest route, so the partner atoms can differ, as well as what the series changes. A route has a start and an end. Each is this route's own local minimum, with the reactants or the products side by side, and their lowest form can lie well under it. Against 10 measured activation energies of H₂'s reaction with dangling bonds and of the H's loss, with zero-point terms, HSE06 was 0.35 eV off on average (16% of their size). That missed our marks, but beat predicting no change between like cases. The others' mean misses were: HISS 0.36 eV (17%), r²SCAN 0.39 eV (18%). At the Si and Ge of a channel, its barriers counted from H₂ in the gas were on average 0.33 eV too low (21%), and its energies to free an H atom 0.48 eV too high (18%). Some of the measured barriers count from H₂ dissolved in the oxide, which could move that first error by 0.1 eV (6%) either way. Those are all in Si, SiGe, SiC or SiO₂, and no other material's, passivant's or step's energy was checked."], "members": [{"member": "a dangling bond on Ge, backed by three Ge, at H99, 1.1 Å into the Ge from interface 2, Ge(001) under SiO₂", "note": "In r²SCAN another route's end, with the products placed otherwise, lies 0.16 eV under this one's, so the barrier from there is that much higher.", "HSE06": 1.98, "HISS": 2.29, "r²SCAN": 1.9, "RPBE": 1.56}, {"member": "a dangling bond on Ge, backed by two Ge and one O, at H98, 0.6 Å into the Ge from interface 1, Ge(001) under SiO₂", "HSE06": 1.94, "HISS": 2.21, "r²SCAN": 1.84, "RPBE": 1.58}, {"member": "a dangling bond on Si, backed by two O and one Ge, at H101, 1.1 Å into the amorphous SiO₂ from interface 2, Ge(001) under SiO₂"}]}]}